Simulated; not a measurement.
{"formula": "Li2PbSiS4", "space_group": "I-42m", "property": "refractive index and optical absorption", "method": {"name": "r²SCAN by independent particles, moved to HSE06's gap, without excitons, local fields, phonons or spin–orbit coupling", "program": "dft", "known_error": "In our tests on 54 crystals with direct gaps over 1.2 eV, it missed the refractive index measured below the gap by 3% on average, while Abbe numbers were about a quarter too high, and absorption near the edge was often only half the measured."}, "notes": ["The onsets share the error of HSE06's gap. In our tests on 56 compounds of Tl, Pb or Bi, HSE06 without spin–orbit coupling missed the measured gap by 0.5 eV on average, and was usually too wide.", "Coordinates of k are in the reciprocal axes of the conventional cell.", "The remaining notes are on the crystal's structure and ground state.", "The gap in r²SCAN is typically 20 to 30% too narrow, by our tests.", "With spin–orbit coupling a gap in r²SCAN is usually too narrow, so it needn't be nearer the real one than the gap without."], "caution": "Some of these results are doubtful; see the notes after them.", "structure": {"cell": {"a": 6.466, "c": 7.804}, "sites": [["Li", "4d", 0, 0.5, 0.25], ["Pb", "2a", 0, 0, 0], ["Si", "2b", 0, 0, 0.5], ["S", "8i", 0.1906, 0.1906, 0.3432]], "relaxed_in": "r²SCAN", "starting_structure": "a calculated one, made by putting other elements into a structure from the Materials Project or the Crystallography Open Database and relaxing it with the learned potential PET-OMat"}, "values": {"refractive_index_at_long_wavelengths": 2.51, "electronic_permittivity": 6.29, "refractive_index_at_589_nm": 2.71, "birefringence_at_long_wavelengths": 0.014, "birefringence_at_589_nm": 0.007, "abbe_number": 9.0, "onset_of_direct_absorption_at_1_per_μm_eV": 3.1, "onset_above_band_gap_eV": 0.05, "onset_of_direct_absorption_at_10_per_μm_eV": 3.24, "direct_absorption_at_589_nm_per_μm": 0, "efficiency_of_an_ideal_solar_cell_0.5_μm_thick_by_direct_absorption_percent": 3.4}, "ground_state": {"method": "r²SCAN", "program": "dft", "energy_above_hull_meV_per_atom": 0, "magnetic_order": "none"}, "notes_on_the_results": {"notes": ["Every transition is moved up by 0.40 eV, which makes the least direct gap 3.10 eV, as in HSE06. The band gap in HSE06 is 3.05 eV, and without phonons nothing is absorbed between the two.", "The transition across r²SCAN's least direct gap, at a point near k = (0.68, 0, 0.19), is allowed: its Kane energy 2|p|²/m is 1.58 eV, as a mean over polarisations (2.3 across c and 0.25 along c).", "The polarisations' onsets lie close together: their spread, from where one reaches 1 per μm to where all do, is 0.03 eV.", "Up to 10 eV, the mean ε₂, smoothed by 0.1 eV, has peaks of 9.3 at 4.2 eV, 8.3 at 4.9 eV and 7.7 at 7.7 eV.", "Sunlight (AM1.5G) offers 1.6 mA/cm² above the band gap of 3.05 eV, of which a film 500 nm thick on a mirror, with no reflection at its front, absorbs 1.3. With only the radiative loss of a perfect absorber with that gap, a film's efficiency would be 3.4%.", "Spin–orbit coupling, which is left out, narrows the least direct gap by 0.89 eV, and may move the onsets by as much. The Abbe number would be lower, with the edge so near to blue light. A solar cell's efficiency could be far from this one."]}, "run_times": {"this_property": ["HSE06 single point with band energies (8 atoms, 75 k-points, bands at 5 k-points): 12 s on 16 vCPUs (AMD EPYC).", "r²SCAN single point with independent-particle optics (8 atoms, 5×5×5 k-mesh, 56 bands, k·p interpolation between the k-points): 37 s on 4 vCPUs (Intel Xeon).", "r²SCAN single point with independent-particle optics (8 atoms, 5×5×5 k-mesh, 1 k-point for the optics, 16 empty bands): 17 s on 4 vCPUs (Intel Xeon).", "Together these used 6.8 vCPU-minutes."]}}